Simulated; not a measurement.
{"material": "amorphous In₅₁Sn₃₃Hf₁₆ oxide", "family": "amorphous oxide semiconductors", "design": {"base": "In", "second": "Hf", "second_percent": 16, "third": "Sn", "third_percent": 33, "fourth": null, "fourth_percent": 0}, "nominal_atomic_percent": {"Hf": 5.83, "In": 18.58, "O": 63.57, "Sn": 12.02}, "method": "One cell of this glass, which learned potentials quenched from the melt and DFT then relaxed. One cell's values scatter about the glass's. Springs kept the hot anions from pairing. So fast a quench leaves more disorder than a real glass has, and the composition may really crystallise or unmix. VASP then calculated the cells in r²SCAN+rVV10 at one k-point, without spin. A cell counts as relaxed if no force is over 0.15 eV/Å. A learned potential proposes how the ions follow a strain or a field, and directions in which it slides are pinned. That can leave one cell's modulus a fifth too high. The moduli are Voigt's averages, an upper bound. Neighbours are counted within 1.32 times the cation's usual distance to its three nearest anions, and their means are over the cations. The mean bond length averages each kind of bond's median. The formation energy is from the elements' crystals and molecules, whose runs had their own cutoff and k-meshes, with no correction. The electrons' responses are plain r²SCAN's. ε∞ is from our DFT code, by perturbation theory on a 3×3×3 mesh, with the cells as VASP had relaxed them. The ions' part of κ is VASP's, with Born charges from a finite field at one k-point. The spectrum is VASP's, of independent electrons on a 3×3×3 mesh, with the empty bands raised by HSE06's shift. Tauc's line is fitted where α is 30,000 to 200,000 per cm, and no gap is given where it ends well below the cells' lowest transitions. The index is at 633 nm, from our DFT code's ε∞, with that spectrum's dispersion.", "check_against_measurements": {"summary": "Against measurements on dense films and bulk glasses of oxides and oxynitrides, this method's mean error, and its root-mean-square error in a change, were: density 1% low and 5% (45 cases); Young's modulus 18% low and 21% (29 cases); index 1% high and 3% (34 cases); dielectric constant κ 3% low and 37% (76 cases); Tauc gap 13% low and 23% (31 cases, and 1 with no value). Over amorphous materials of all sorts, they were 1% high and 2% for 50 bond lengths, and 1% high and 13% for 53 coordination numbers. No formation energy or thermal conductivity was compared. Those cases had ε∞ from VASP's finite field at one k-point, so the index and κ with our DFT code's ε∞ haven't been compared with measurements.", "properties": {"density": {"bar": "met", "least_change_taken_as_resolved": "12%"}, "Young's modulus": {"bar": "missed, with an error in a change of 21% (23% among films), against a bar of 11% and 64% for predicting no change", "least_change_taken_as_resolved": "26%"}, "refractive index": {"bar": "missed, with an error in a change of 4.1% among films, against a bar of 3.5% and 19% for predicting no change", "least_change_taken_as_resolved": "7%"}, "dielectric constant κ": {"bar": "missed, with an error in a change of 37% (45% among films), against a bar of 15% and 90% for predicting no change", "least_change_taken_as_resolved": "57%"}, "mean bond length": {"bar": "missed, with an error in a change of 2.7% among films, against a bar of 2% and 22% for predicting no change", "least_change_taken_as_resolved": "4%"}, "mean coordination number": {"bar": "missed, with an error in a change of 13% (15% among films), against a bar of 10% and 69% for predicting no change", "least_change_taken_as_resolved": "17%"}}}, "atoms_in_the_cell": {"Hf": 6, "In": 20, "O": 66, "Sn": 12}, "density_g_per_cm3": 7.289, "youngs_modulus_gpa": 127.388, "mean_coordination": 6.0, "mean_bond_length_angstrom": 2.135, "formation_energy_ev_per_atom": -2.101, "static_dielectric_constant": 15.736, "refractive_index": 2.143, "bulk_modulus_gpa": 118.619, "shear_modulus_gpa": 48.216, "electronic_dielectric_constant": 4.39, "hse06_gap_between_levels_at_gamma_ev": 2.618, "failures": [], "structure_from_the_learned_potential": {"cubic_cell_side_angstrom": 11.03, "positions_angstrom": {"Hf": [[9.169, 7.646, 3.447], [5.08, 10.302, 10.624], [11.014, 7.714, 0.138], [8.916, 2.489, 10.137], [0.769, 5.887, 2.782], [6.494, 4.256, 4.331]], "In": [[3.558, 4.306, 7.376], [10.325, 0.088, 6.194], [6.998, 3.667, 7.347], [9.198, 5.829, 8.168], [0.392, 7.345, 6.076], [1.278, 2.299, 4.663], [6.505, 7.687, 9.109], [5.881, 9.503, 3.037], [6.079, 2.312, 1.407], [3.509, 4.053, 2.323], [3.97, 2.109, 9.772], [5.861, 4.749, 9.966], [6.98, 0.302, 8.032], [2.588, 5.107, 10.461], [0.384, 3.149, 7.891], [7.666, 8.745, 6.133], [3.104, 7.656, 8.422], [5.383, 1.253, 4.64], [0.536, 2.604, 1.397], [8.707, 4.923, 1.42]], "O": [[5.107, 0.472, 9.002], [8.75, 10.302, 7.346], [10.243, 8.68, 2.037], [5.141, 3.319, 8.453], [6.474, 9.9, 1.048], [4.606, 3.514, 0.215], [1.783, 10.103, 3.129], [2.541, 6.735, 6.507], [7.728, 4.01, 10.714], [7.076, 5.494, 8.375], [4.467, 10.946, 3.368], [4.839, 8.015, 2.033], [5.715, 8.234, 7.205], [1.695, 4.362, 1.228], [9.72, 3.924, 8.79], [7.892, 6.883, 2.032], [6.272, 2.715, 5.679], [10.924, 1.547, 3.149], [1.538, 7.442, 1.572], [1.256, 0.362, 5.506], [0.43, 7.343, 4.039], [9.485, 0.328, 9.878], [0.105, 9.134, 7.097], [0.509, 9.48, 9.939], [2.462, 2.167, 2.776], [10.436, 2.597, 5.979], [9.539, 10.792, 4.265], [6.728, 4.421, 2.13], [4.501, 8.416, 9.953], [0.045, 2.381, 10.324], [7.894, 2.091, 8.334], [4.376, 8.484, 4.73], [10.515, 5.964, 1.012], [9.35, 0.101, 1.642], [9.318, 7.702, 5.445], [5.025, 3.032, 3.336], [7.333, 1.308, 0.016], [8.411, 3.236, 3.94], [4.407, 0.995, 0.691], [0.332, 0.906, 7.961], [8.332, 7.793, 8.006], [3.314, 9.815, 0.654], [2.758, 5.645, 3.558], [1.142, 0.552, 0.944], [5.607, 6.042, 3.757], [3.989, 0.57, 6.16], [7.934, 4.869, 5.804], [0.54, 4.135, 3.936], [6.377, 10.615, 6.016], [6.915, 1.077, 3.001], [9.143, 8.692, 10.631], [10.576, 7.045, 9.232], [2.213, 2.747, 6.612], [4.762, 4.942, 5.811], [6.928, 9.806, 9.566], [3.998, 5.861, 0.972], [2.489, 0.745, 9.261], [9.425, 2.893, 1.352], [2.021, 7.158, 10.203], [9.623, 5.62, 3.429], [7.436, 8.687, 4.015], [6.418, 6.545, 10.841], [4.024, 5.781, 8.912], [10.677, 5.404, 6.605], [2.97, 9.546, 7.485], [2.239, 3.671, 9.031]], "Sn": [[9.877, 8.989, 8.68], [2.279, 0.536, 7.22], [5.976, 6.391, 1.769], [4.583, 9.656, 6.311], [2.952, 0.263, 2.046], [3.935, 6.54, 4.904], [10.958, 10.453, 2.73], [3.303, 7.827, 0.738], [8.867, 1.52, 3.039], [8.209, 10.411, 0.147], [9.789, 4.325, 5.049], [0.563, 0.44, 10.01]]}}, "structure_relaxed_by_dft": {"cubic_cell_side_angstrom": 11.003, "positions_angstrom": {"Hf": [[9.166, 7.645, 3.451], [5.08, 10.293, 10.59], [10.991, 7.679, 0.111], [8.883, 2.468, 10.109], [0.781, 5.875, 2.774], [6.471, 4.263, 4.343]], "In": [[3.526, 4.33, 7.351], [10.302, 0.116, 6.168], [6.957, 3.66, 7.354], [9.156, 5.819, 8.09], [0.403, 7.31, 6.073], [1.305, 2.29, 4.65], [6.488, 7.669, 9.089], [5.899, 9.518, 3.026], [6.108, 2.341, 1.377], [3.517, 4.035, 2.311], [3.965, 2.103, 9.741], [5.801, 4.763, 9.958], [6.965, 0.301, 7.991], [2.553, 5.101, 10.447], [0.367, 3.179, 7.863], [7.649, 8.715, 6.123], [3.091, 7.654, 8.414], [5.367, 1.258, 4.63], [0.517, 2.612, 1.406], [8.675, 4.913, 1.414]], "O": [[5.081, 0.46, 8.942], [8.738, 10.283, 7.312], [10.227, 8.645, 1.997], [5.099, 3.325, 8.434], [6.47, 9.823, 1.029], [4.544, 3.515, 0.229], [1.8, 10.057, 3.117], [2.546, 6.678, 6.504], [7.612, 3.92, 10.731], [7.038, 5.495, 8.372], [4.451, 10.919, 3.373], [4.809, 8.019, 2.071], [5.669, 8.191, 7.185], [1.684, 4.367, 1.246], [9.662, 3.93, 8.794], [7.893, 6.891, 2.038], [6.273, 2.7, 5.681], [10.897, 1.54, 3.154], [1.539, 7.422, 1.566], [1.268, 0.354, 5.484], [0.414, 7.353, 4.027], [9.461, 0.334, 9.855], [0.119, 9.12, 7.059], [0.516, 9.454, 9.906], [2.468, 2.16, 2.764], [10.398, 2.564, 5.958], [9.529, 10.706, 4.242], [6.705, 4.438, 2.157], [4.495, 8.397, 9.941], [0.032, 2.383, 10.312], [7.878, 2.085, 8.308], [4.331, 8.481, 4.722], [10.494, 5.929, 0.98], [9.329, 0.091, 1.628], [9.287, 7.617, 5.462], [5.029, 3.03, 3.348], [7.293, 1.26, 10.993], [8.382, 3.215, 3.93], [4.429, 0.996, 0.694], [0.331, 0.926, 7.945], [8.302, 7.781, 7.982], [3.31, 9.81, 0.64], [2.762, 5.634, 3.555], [1.13, 0.545, 0.953], [5.613, 6.059, 3.77], [3.987, 0.585, 6.16], [7.929, 4.86, 5.811], [0.553, 4.117, 3.922], [6.368, 10.577, 5.98], [6.895, 1.043, 2.98], [9.128, 8.649, 10.58], [10.562, 7.019, 9.155], [2.219, 2.751, 6.585], [4.783, 4.934, 5.8], [6.91, 9.779, 9.522], [4.002, 5.864, 0.966], [2.481, 0.749, 9.254], [9.372, 2.871, 1.35], [1.995, 7.148, 10.176], [9.621, 5.605, 3.409], [7.425, 8.657, 4.018], [6.435, 6.535, 10.831], [4.006, 5.778, 8.909], [10.686, 5.338, 6.595], [2.946, 9.526, 7.471], [2.195, 3.689, 8.998]], "Sn": [[9.863, 8.965, 8.634], [2.274, 0.541, 7.208], [5.972, 6.418, 1.781], [4.565, 9.64, 6.3], [2.957, 0.264, 2.042], [3.94, 6.539, 4.897], [10.953, 10.417, 2.7], [3.305, 7.824, 0.744], [8.844, 1.494, 3.036], [8.197, 10.358, 0.138], [9.769, 4.295, 5.026], [0.56, 0.442, 9.988]]}}, "run_times": ["r²SCAN response to a field in our DFT code, 4 runs (99 to 104 atoms): 31 to 40 s each on one H100."]}